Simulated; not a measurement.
{"formula": "Ta2V0.667Ni0.333O6", "space_group": "P4_2/mnm", "property": "random alloy", "of": {"alloy": "Ta2V1-xNixO6", "x": 0.333}, "method": {"name": "r²SCAN+U (U = 2.4 eV on Ni and 1 eV on V) on a special quasirandom cell of 108 atoms, at 0 K and without the entropy of mixing; the gap is HSE06's without spin–orbit coupling, from that cell's highest filled level to its lowest empty one", "program": "The DFT code, and icet 4.0 for the arrangement", "known_error": "In our tests on 44 magnetic insulators of 3d metals, HSE06 missed the measured gap, mostly an edge of absorption, by 0.7 eV on average, and was usually too wide."}, "notes": ["The gap is that of one small arrangement, whose outermost levels may lie on a few atoms, so it can differ in a larger cell.", "In our tests two codes' mixing energies differed by up to 1.3 meV per atom, which here would be 0.05 eV in the interaction parameter.", "r²SCAN+U can choose the wrong magnetic order for an end member, or give one to a crystal that really has none.", "The cell holds only 4 Ni atoms, so it is a rough stand-in for a random alloy.", "The distances are means over each shared site's 6 nearest atoms.", "The formation energy is relative to bcc Ta, Ni's fitted energy, V's fitted energy and O₂'s fitted energy."], "caution": "Some of these results are doubtful; see the notes after them.", "structure": {"cell": {"a": 4.762, "c": 9.135}, "sites": [["Ta", "4e", 0, 0, 0.3309], [{"V": 0.667, "Ni": 0.333}, "2a", 0, 0, 0], ["O", "4f", 0.3119, 0.3119, 0], ["O", "8j", 0.2958, 0.2958, 0.3241]], "relaxed_in": "r²SCAN+U", "starting_structure": "one between the relaxed Ta2VO6 and NiTa2O6, both begun in the structure of Ta2VO6, which is a measured one from the Crystallography Open Database"}, "values": {"band_gap_eV": 1.58, "mixing_energy_meV_per_atom": 0.5, "interaction_parameter_eV_per_shared_site": 0.021, "formation_energy_eV_per_atom": -2.953, "net_spin_moment_μB_per_atom": 0.0, "mean_sizes_of_spin_moments_in_atomic_spheres_μB": {"Ni": 1.72, "V": 2.14}, "density_g_per_cm3": 8.2, "volume_Å3_per_atom": 11.51, "volume_above_vegards_law_percent": 0.0, "mean_nearest_neighbour_distances_Å": {"V–O": 2.12, "Ni–O": 2.09}}, "ground_state": {"method": "r²SCAN+U", "program": "dft", "energy_above_hull_meV_per_atom": 19}, "notes_on_the_results": {"notes": ["Among measured and predicted phases the hull is of Ta2O5 (C2/c), TaVO4 (I4_1md) and Ni, and lies 18 meV per atom below the end members in this structure, from which the mixing energy is taken.", "The cell's spins were started in the antiferromagnetic order that was found for Ta2VO6. No other start was tried, so a lower state may exist, and a real alloy's spins may be disordered. The mixing energy is taken from each end member's own lowest state, which for NiTa2O6 is antiferromagnetic.", "The structure is the supercell's average, in Ta2VO6's symmetry, and the atoms lie up to 0.05 Å from its sites. A learned potential took the relaxation's first steps, and DFT finished it.", "The lowest calculated mixture of competing phases rests on the fitted energy of Ni, with which that metal's compounds are usually off by 0.1 eV for each of its atoms, and seldom by over 0.3. Alloys and other metal-rich compounds of Ni are left out in r²SCAN+U, and one of them might lower the mixture."]}, "run_times": {"this_property": ["r²SCAN+U single point, 7 runs (18 atoms): from 8 s (100 k-points, light settings) to 17 s (192 k-points, spin-polarised) on 4 vCPUs (AMD EPYC), summing to 82 s.", "r²SCAN+U single point, 6 runs (spin-polarised): from 8 s (18 atoms, 256 k-points) to 27 s (36 atoms, 64 k-points, light settings) on 16 vCPUs (AMD EPYC), summing to 93 s.", "r²SCAN+U relaxation (18 atoms, 100 k-points, spin-polarised, 6 steps): 11 s on 16 vCPUs (AMD EPYC).", "r²SCAN+U single point with band energies, 3 runs (36 atoms, spin-polarised): from 20 s (32 k-points, bands at 14 k-points) to 72 s (96 k-points, bands at 61 k-points) on 16 vCPUs (AMD EPYC), summing to 2.4 min.", "r²SCAN+U+SOC single point with band energies (36 atoms, 32 k-points, bands at 14 k-points): 4.9 min on 16 vCPUs (AMD EPYC).", "The learned potential PET-OMat, first guess at the structure, which DFT may not use (18 atoms): 9 s on 4 vCPUs (AMD EPYC).", "r²SCAN+U single point, 7 runs: from 7 s (18 atoms, 75 k-points, light settings) to 30 s (36 atoms, 32 k-points, spin-polarised, light settings) on 4 vCPUs (AMD EPYC), summing to 1.8 min.", "r²SCAN+U single point, 5 runs (spin-polarised): from 9 s (18 atoms, 192 k-points) to 6.1 min (108 atoms, 45 k-points) on 16 vCPUs (AMD EPYC), summing to 7.5 min.", "r²SCAN+U relaxation, 2 runs (spin-polarised, 5 steps): 7 s (18 atoms, 75 k-points) and 5.4 min (108 atoms, 18 k-points) on 16 vCPUs (AMD EPYC).", "r²SCAN+U single point with band energies, 4 runs (spin-polarised): from 62 s (36 atoms, 96 k-points, bands at 15 k-points) to 16 min (108 atoms, 45 k-points, bands at 87 k-points) on 16 vCPUs (AMD EPYC), summing to 30 min.", "The learned potential PET-OMat, relaxations of the shaken end members, with the choice of their supercell (108 atoms): 34 s on 4 vCPUs (Intel Xeon).", "icet and the learned potential PET-OMat, search for a special quasirandom structure, and its relaxation to start DFT from (108 atoms): 39 s on 4 vCPUs (Intel Xeon).", "HSE06 single point with band energies (108 atoms, 8 k-points, bands at 3 k-points, spin-polarised): 11 min on 32 vCPUs (AMD EPYC).", "Together these used 20 vCPU-hours.", "Of these, the runs added for a random alloy's supercell (methods run: r²SCAN+U, a learned potential, HSE06) used 19 vCPU-hours.", "A calculation may also rest on runs that weren't added for it.", "Its runs, timed or not, include those on its pure end members."]}}